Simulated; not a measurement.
{"formula": "Na2Ni2B12O21", "space_group": "C2/c", "property": "orbital make-up of the electronic states", "method": {"name": "r²SCAN+U (U = 2.4 eV on Ni), with Löwdin's projections of the states", "program": "our DFT code", "known_error": "In our tests on eleven compounds of Cr to Ni, VASP's U, which acts on other orbitals than our DFT code's, gave the d states 1 to 9 points more of the valence edge, in one made the lowest empty state another band's, and moved the d states' centre up by up to 0.4 eV and the anion's p down by up to 0.6 in the five where those were compared, while another choice of orbitals often changes a share by 10 to 60% of itself."}, "notes": ["Our DFT code projects the states on free atoms' orbitals, made orthogonal by Löwdin's method, and our own script averages over energy, so counts and shares are approximate.", "A shell's centre is the mean energy of the middle 80% of its filled states, over all its element's atoms, and its marks are the means around their 10% and 90% points. Its count includes its share of the bonds, so a formally empty shell has one too.", "What a shell has below the lowest energy that is counted, as in the 2s bands of N, O and F, is left out, so its count can be short.", "Energies are from the valence-band top, and states are counted down to −12 eV. A shell may have gaps between its marks, so its centre is a mean and needn't be a level. Weight in a distant band can pull a mark far out, and the centre too.", "The U lowers the filled states of the shell that it acts on and raises the empty ones, so these figures depend on its size.", "The shares of the highest filled and the lowest empty state are means over any states that are degenerate with them. Those within 0.3 eV can differ, since a flatter band nearby can outweigh that state.", "The rest of the states lies in shells that aren't named, such as most elements' outer s, or in no orbital, as between the atoms. Most metals' empty p shells aren't projected on, so their neighbours' counts and shares take in part of that weight.", "The remaining notes are on the crystal's structure and ground state.", "In our tests on oxides of divalent Mn or Ni, the gap in r²SCAN with a U was mostly too narrow, by up to 1.8 eV.", "r²SCAN+U can choose the wrong magnetic order, or give one to a crystal that really has none."], "structure": {"cell": {"a": 22.803, "b": 4.487, "c": 17.073, "beta": 123.91}, "sites": [["Na", "8f", 0.141, 0.049, 0.4906], ["Ni", "8f", 0.0475, 0.0061, 0.1057], ["B", "8f", 0.0142, 0.4576, 0.8273], ["B", "8f", 0.0552, 0.4907, 0.9927], ["B", "8f", 0.0879, 0.1495, 0.7981], ["B", "8f", 0.1652, 0.2466, 0.2944], ["B", "8f", 0.1604, 0.4717, 0.1557], ["B", "8f", 0.2461, 0.3707, 0.8184], ["O", "4e", 0, 0.3645, 0.25], ["O", "8f", 0.0266, 0.3609, 0.4069], ["O", "8f", 0.0387, 0.2072, 0.9959], ["O", "8f", 0.0485, 0.2377, 0.7054], ["O", "8f", 0.0771, 0.2673, 0.8622], ["O", "8f", 0.1034, 0.3569, 0.5753], ["O", "8f", 0.1323, 0.2672, 0.1985], ["O", "8f", 0.1435, 0.05, 0.3344], ["O", "8f", 0.1938, 0.2834, 0.1202], ["O", "8f", 0.2079, 0.3159, 0.7246], ["O", "8f", 0.2217, 0.4259, 0.3558]], "relaxed_in": "r²SCAN+U (U = 2.4 eV on Ni)", "starting_structure": "a measured one from the Crystallography Open Database"}, "values": {"filled_shells": {"Ni 3d": {"electrons_per_atom": 8.2, "centre_eV": -2.3, "lower_mark_eV": -5.0, "upper_mark_eV": -0.7}, "B 2p": {"electrons_per_atom": 1.1, "centre_eV": -5.6, "lower_mark_eV": -8.1, "upper_mark_eV": -2.8}, "O 2p": {"electrons_per_atom": 4.9, "centre_eV": -3.72, "lower_mark_eV": -7.8, "upper_mark_eV": -1.0}}, "shares_within_0.3_eV_of_the_valence_band_top_percent": {"O 2p": 68, "Ni 3d": 28, "B 2p": 1, "the rest": 4}, "shares_within_0.3_eV_of_the_conduction_band_bottom_percent": {"Ni 3d": 88, "O 2p": 7, "B 2p": 2, "the rest": 4}, "shares_of_the_highest_filled_state_percent": {"O 2p": 71, "Ni 3d": 25, "B 2p": 1, "the rest": 3}, "shares_of_the_lowest_empty_state_percent": {"Ni 3d": 87, "O 2p": 6, "B 2p": 2, "the rest": 4}}, "ground_state": {"method": "r²SCAN+U", "program": "our DFT code", "energy_above_hull_meV_per_atom": 0, "magnetic_order": "antiferromagnetic"}, "run_times": {"this_property": ["Our DFT code, r²SCAN+U single point with density of states (74 atoms, 6×6×6 k-mesh, 13×13×13 k-mesh for the density of states, spin-polarised): 52 min on 32 vCPUs (AMD EPYC)."]}}